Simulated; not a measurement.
{"formula": "Sr2MgMoO6", "space_group": "I4/m", "property": "surface energy and band edges", "of": {"face": "(1 0 1)", "termination": "half a plane of Mg, with O at 1.02 Å beneath it as cut"}, "method": {"name": "r²SCAN on a slab, with HSE06 for the band edges that are marked so", "program": "dft", "known_error": "In our tests on ten faces, ionisation energies were on average 0.4 eV off in HSE06 and 0.8 in r²SCAN, and up to 1.1 and 1.7 too low (MgO), and seven faces' affinities 0.3 and 0.4 eV off on average, and up to 0.9 and 1.2; the surface energy is untested."}, "notes": ["The band edges are the crystal's own, and leave out the face's states in the gap.", "The cut leaves half of one plane on each side, and a face that ends in a whole plane can have very different values.", "The cut breaks 22.2 Sr–O (2.61 to 3.00 Å) and 11.1 Mg–O (2.06 Å) bonds per nm², for the two new faces together.", "The slab is bare and stoichiometric. A learned potential (PET-OMat) chose its cut and starting positions, from which r²SCAN relaxed it, with its middle held. A reconstruction may have been missed.", "The remaining notes are on the crystal's structure and ground state.", "A measured crystal that otherwise matches it is reported with a distortion to a lower symmetry, which the calculated one lacks.", "The gap in r²SCAN is typically 20 to 30% too narrow, by our tests."], "structure": {"cell": {"a": 5.559, "c": 7.959}, "sites": [["Sr", "4d", 0, 0.5, 0.25], ["Mg", "2a", 0, 0, 0], ["Mo", "2b", 0, 0, 0.5], ["O", "4e", 0, 0, 0.259], ["O", "8h", 0.2239, 0.2945, 0]], "relaxed_in": "r²SCAN", "starting_structure": "a measured one from the Crystallography Open Database", "slab": {"atoms": 100, "thickness_A": 22.8, "surface_cell": {"a": 5.56, "b": 9.71, "gamma": 90.0}}}, "values": {"surface_energy_J_per_m2": 1.35, "ionisation_energy_eV": 4.57, "electron_affinity_eV": 2.01, "ionisation_energy_hse06_eV": 5.24, "electron_affinity_hse06_eV": 1.7, "gap_at_face_eV": 2.46, "filled_surface_states_above_valence_top_eV": 0.1, "tensile_surface_stress_averaged_over_directions_N_per_m": -1.2, "outer_atoms_move_out_from_slab_middle_A": {"Mg": -0.45}}, "ground_state": {"method": "r²SCAN", "program": "dft", "energy_above_hull_meV_per_atom": 0, "magnetic_order": "none"}, "notes_on_the_results": {"notes": ["The remaining notes are on the crystal's structure and ground state.", "The crystal's relaxation began in space group P-1 with 10 atoms in the primitive cell, and ended within 0.03 Å of the higher symmetry of space group I4/m."]}, "run_times": {"this_property": ["The learned potential PET-OMat, first guess at the structure, which DFT may not use (10 atoms): 9 s on 4 vCPUs (AMD EPYC).", "The learned potential PET-OMat, screening and relaxations of candidate slabs, 3 runs (at most 128 atoms): from 1.9 min (1 face) to 8.7 min (12 faces) on 16 vCPUs (AMD EPYC), summing to 13 min.", "r²SCAN relaxation in a fixed cell, 6 runs (cell with vacuum): from 42 s (30 atoms, 9 k-points, 6 steps) to 7.1 min (100 atoms, 6 k-points, 10 steps) on 16 vCPUs (AMD EPYC), summing to 19 min.", "r²SCAN single point, 10 runs: from 9 s (20 atoms, 72 k-points) to 3.1 min (100 atoms, 12 k-points, cell with vacuum) on 16 vCPUs, summing to 8.0 min.", "r²SCAN single point, 3 runs: from 12 s (10 atoms, 108 k-points) to 49 s (30 atoms, 9 k-points, cell with vacuum) on 4 vCPUs (AMD EPYC), summing to 77 s.", "r²SCAN single point with band energies, 3 runs (cell with vacuum): from 78 s (60 atoms, 12 k-points, bands at 29 k-points) to 4.6 min (50 atoms, 16 k-points, bands at 38 k-points) on 16 vCPUs (AMD EPYC), summing to 8.9 min.", "r²SCAN single point with band energies, 2 runs (10 atoms, bands at 1 k-point): 12 s (60 k-points) and 13 s (4×4×4 k-mesh) on 4 vCPUs (AMD EPYC).", "HSE06 single point with band energies (10 atoms, 4×4×4 k-mesh, bands at 1 k-point): 25 s on 16 vCPUs (AMD EPYC).", "HSE06 single point, 3 runs (cell with vacuum): from 6.2 min (30 atoms, 9 k-points) to 40 min (60 atoms, 6 k-points) on 16 vCPUs, summing to 56 min.", "Together these used 28 vCPU-hours.", "These runs were for 3 cuts of its faces together."]}}